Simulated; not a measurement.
{"formula": "Zr3TiCu2", "space_group": "P4/mmm", "property": "orbital make-up of the electronic states", "method": {"name": "r²SCAN, with Löwdin's projections of the states", "program": "our DFT code", "known_error": "In our tests on 61 crystals, our DFT code and VASP agreed within 0.05 eV on a centre and 1 point on a share nine times in ten, but another choice of orbitals often changes a share by 10 to 60% of itself, and typically moves a centre by 0.1 eV, or by 0.3 for an early metal's d and 0.7 for a metal's p."}, "notes": ["Our DFT code projects the states on free atoms' orbitals, made orthogonal by Löwdin's method, and our own script averages over energy, so counts and shares are approximate.", "A shell's centre is the mean energy of the middle 80% of its filled states, over all its element's atoms, and its marks are the means around their 10% and 90% points. Its count includes its share of the bonds, so a formally empty shell has one too.", "Energies are from the Fermi level, and states are counted down to −12 eV, or −17 for Zr 4d and Ti 3d. A shell may have gaps between its marks, so its centre is a mean and needn't be a level. Weight in a distant band can pull a mark far out, and the centre too.", "Densities of states are of both spins, and are converged to about 5%, except beside narrow peaks and in dips. Those at the Fermi level are averaged over about 0.1 eV, so beside a steep edge they take in its tail.", "The rest of the states lies in shells that aren't named, such as most elements' outer s, or in no orbital, as between the atoms. Most metals' empty p shells aren't projected on, so their neighbours' counts and shares take in part of that weight.", "The remaining notes are on the crystal's structure and ground state.", "r²SCAN can give a metal moments that are too large, or that the real one lacks, and can choose the wrong order."], "caution": "The crystal's structure or ground state is in some doubt; see the notes after the results.", "values": {"filled_shells": {"Zr 4d": {"electrons_per_atom": 3.3, "centre_eV": -1.76, "lower_mark_eV": -4.1, "upper_mark_eV": -0.3}, "Ti 3d": {"electrons_per_atom": 2.8, "centre_eV": -1.07, "lower_mark_eV": -2.3, "upper_mark_eV": -0.3}, "Cu 3d": {"electrons_per_atom": 9.6, "centre_eV": -3.44, "lower_mark_eV": -4.0, "upper_mark_eV": -2.5}}, "states_at_the_fermi_level_per_eV_per_atom": 0.99, "mean_states_per_eV_per_atom_in_ranges_from_the_fermi_level": {"−1.5 to 0 eV": 1.02, "−0.3 to 0 eV": 0.87, "0 to 0.3 eV": 1.05, "0 to 1.5 eV": 0.98}, "shares_at_the_fermi_level_percent": {"Zr 4d": 58, "Ti 3d": 19, "Cu 3d": 5, "the rest": 19}, "states_at_the_fermi_level_per_eV_per_atom_of_its_element": {"Zr 4d": 1.14, "Ti 3d": 1.11, "Cu 3d": 0.14}}, "structure": {"cell": {"a": 3.189, "c": 10.791}, "sites": [["Zr", "1a", 0, 0, 0], ["Zr", "2g", 0, 0, 0.3161], ["Ti", "1d", 0.5, 0.5, 0.5], ["Cu", "2h", 0.5, 0.5, 0.1595]], "relaxed_in": "r²SCAN", "starting_structure": "a calculated one from the Alexandria database"}, "ground_state": {"method": "r²SCAN", "program": "our DFT code", "energy_above_hull_meV_per_atom": 68, "magnetic_order": "ferromagnetic", "kind_of_order_is_decided_in_this_method": false}, "notes_on_the_results": {"notes": ["Within 1.5 eV of the Fermi level the density of states, per eV and atom and averaged over about 0.1 eV, is highest (1.30) at −1.15 eV. Within 1.5 eV of the Fermi level it is lowest (0.79) at +1.25 eV.", "The remaining notes are on the crystal's structure and ground state.", "Another structure of this formula, one from the Materials Project in space group P4mm, lies 53 meV per atom below the crystal.", "The magnetic order is undecided, since the lowest states are too close to rank with confidence."]}, "run_times": {"this_property": ["Our DFT code, r²SCAN single point with density of states, 2 runs (6 atoms, 2,646-point k-mesh for the density of states, spin-polarised): 21 s (484 k-points) and 39 s (1,445 k-points) on 16 vCPUs (AMD EPYC)."]}}